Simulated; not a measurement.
{"formula": "CsRb2IrH6", "space_group": "Fm-3m", "property": "spin–orbit splittings at the band edges", "method": {"name": "r²SCAN with spin–orbit coupling", "program": "dft", "known_error": "In our tests on 11 semiconductors with no atom heavier than tellurium, r²SCAN's split-off energies were typically 5% under the measured ones (in Carrier and Wei, arXiv:cond-mat/0403409), while its gaps are usually too narrow, and its spin splittings have had only one test against measurement (Sakano et al., arXiv:1205.3005)."}, "notes": ["The bands, and so the gap, were made self-consistent with spin–orbit coupling, with no atom moved.", "The crystal has an inversion, which with time reversal keeps every level twofold, so no band's spins are split.", "The remaining notes are on the crystal's structure and ground state.", "The gap in r²SCAN is typically 20 to 30% too narrow, by our tests.", "With spin–orbit coupling a gap in r²SCAN is usually too narrow, so it needn't be nearer the real one than the gap without."], "values": {"r²SCAN_gap_without_the_coupling_eV": 3.78, "r²SCAN_gap_with_the_coupling_eV": 3.4, "valence_top_at": "Γ", "conduction_bottom_at": "X", "valence_split_off_energy_eV": 0.61, "valence_spin_splitting_meV": 0, "valence_spin_splitting_coefficient_α_eV_Å": 0, "conduction_spin_splitting_meV": 0, "conduction_spin_splitting_coefficient_α_eV_Å": 0}, "structure": {"cell": {"a": 8.871}, "sites": [["Cs", "4a", 0, 0, 0], ["Rb", "8c", 0.25, 0.25, 0.25], ["Ir", "4b", 0.5, 0.5, 0.5], ["H", "24e", 0.3117, 0, 0]], "relaxed_in": "r²SCAN", "starting_structure": "a calculated one from the Alexandria database"}, "ground_state": {"method": "r²SCAN", "program": "dft", "energy_above_hull_meV_per_atom": 16, "magnetic_order": "none"}, "notes_on_the_results": {"notes": ["Without the coupling, the valence edge at W has three levels within 70 meV. With it, the second pair of levels there lies 603 meV lower than the first, and the third 624 meV lower. That fits one threefold level which the crystal field has split, with a split-off energy of 611 meV, though the levels' orbitals weren't examined. The coupling has the reverse of its sign in p orbitals, so papers often give this energy a minus sign.", "Without the coupling, the conduction edge isn't a threefold level that lies clear of the other bands, so it gets no split-off energy."]}, "run_times": {"this_property": ["r²SCAN+SOC single point with band energies (10 atoms, 4×4×4 k-mesh, with a search for the band edges over many further k-points): 6 s on 16 vCPUs (Intel Xeon)."]}}